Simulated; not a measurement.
{"formula": "In3SnS6", "space_group": "P2_1/m", "property": "Mössbauer parameters", "of": {"nucleus": "119Sn"}, "method": {"name": "r²SCAN+rVV10", "program": "dft", "known_error": "In our tests its isomer shifts missed 27 measured ones by 0.12 mm/s on average, and its splittings were typically a quarter off, and too large for tin(II)."}, "notes": ["The parameters are for atoms at rest. Velocities are for the γ ray of 23.87 keV. The splitting has the sign of eQVzz, for the excited level's tabulated quadrupole moment Q of −132 mb (Stone, IAEA, INDC(NDS)-0833, 2021).", "The isomer shift is against CaSnO₃ or SnO₂, from the density at the nucleus by a straight line that is fitted to the measured shifts of 27 sites. How well it ranks similar crystals hasn't been tested.", "Spin–orbit coupling is left out, which can move the gradients at and beside In and Sn. In our tests it moved some heavy elements' by next to nothing, and Bi's in Bi₂Se₃ by over half."], "caution": "The crystal's structure or ground state is in some doubt; see the notes after the results.", "structure": {"cell": {"a": 11.17, "b": 3.737, "c": 11.362, "beta": 114.31}, "sites": [["In", "2e", 0.0662, 0.25, 0.1724], ["In", "2e", 0.3163, 0.25, 0.8975], ["In", "2e", 0.7906, 0.25, 0.5238], ["Sn", "2e", 0.4709, 0.25, 0.2732], ["S", "2e", 0.0467, 0.25, 0.3931], ["S", "2e", 0.1043, 0.25, 0.9406], ["S", "2e", 0.4093, 0.25, 0.5551], ["S", "2e", 0.5733, 0.25, 0.9206], ["S", "2e", 0.7141, 0.25, 0.264], ["S", "2e", 0.7535, 0.25, 0.7378]], "relaxed_in": "r²SCAN+rVV10", "starting_structure": "a calculated one from the Alexandria database"}, "values": {"sites": {"Sn": {"isomer_shift_mm_per_s": 2.6, "quadrupole_splitting_mm_per_s": -0.48, "Vzz_1e21_V_per_m2": 5.49, "asymmetry": 0.58, "Vzz_axis": "at 82° to its shortest bond (to S)"}}}, "ground_state": {"method": "r²SCAN+rVV10", "program": "dft", "energy_above_hull_meV_per_atom": 87, "magnetic_order": "none"}, "notes_on_the_results": {"notes": ["By Löwdin's projections, Sn's valence shell holds 1.56 s and 1.76 p electrons, of which the p orbital along the axis of Vzz holds 0.57 electrons, and the two across it 0.59 each on average. These counts move charge from anions to cations, so they compare only between sites with like neighbours, and to about 0.03 electron. In our tests an imbalance of under 0.2 electron followed the gradient poorly. In a few test crystals an s electron was worth about +3.6 mm/s of shift, and a p electron −0.4.", "The remaining notes are on the crystal's structure and ground state.", "The crystal's strongest bonds, judged by their lengths, formed layers before its relaxation, and now form a three-dimensional network.", "Started from a learned potential's guess instead, DFT relaxes the crystal into another form, with space group P2_1/m and 22.29 Å³ per atom, which is 15 meV per atom lower, and which the energy above the hull doesn't count."]}, "run_times": {"this_property": ["r²SCAN+rVV10 single point with electric field gradients, 2 runs (20 atoms): 20 s (210 k-points) and 40 s (432 k-points) on 16 vCPUs (AMD EPYC).", "r²SCAN+rVV10 single point (20 atoms, 210 k-points): 29 s on 16 vCPUs (AMD EPYC).", "Together these used 24 vCPU-minutes."]}}